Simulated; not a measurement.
{"title": "A matched pair for the selective deposition of TiO₂: Ti(NMe₂)₄, with SiMe₂(NMe₂)₂ as the inhibitor, on Ru(0001) and on TiO₂", "precursor": "Ti(NMe₂)₄ [tetrakis(dimethylamido)titanium]", "inhibitor": "SiMe₂(NMe₂)₂ [bis(dimethylamino)dimethylsilane]", "co-reactant": "H₂O [water]", "series": ["Selective deposition: each precursor, after SiMe₂(NMe₂)₂ [bis(dimethylamino)dimethylsilane], on two surfaces. The first is bare Ru(0001), and the second is amorphous TiO₂ with 4.1 OH per nm²", "Selective deposition: Ti(NMe₂)₄ [tetrakis(dimethylamido)titanium], after each inhibitor, on two surfaces. The first is bare Ru(0001), and the second is amorphous TiO₂ with 4.1 OH per nm²"], "method": "Plane-wave PAW DFT, on periodic slabs. Learned potentials quenched any glass and proposed the poses and paths, and r²SCAN+rVV10 refined the lowest, so it gives the structures, bond lengths and charges. The other functionals' energies are single points on those structures, with hybrids only where the slab has a gap. A lower pose or path may exist, and only a few sorts of first reaction were searched. On a layer those were up to three sorts at what is left of the surface, and one attack on the inhibitor.", "known_errors": "Such calculations failed our test of whether they predict a measured selectivity. A kinetic rule, which we fixed beforehand, turned their energies into a call of growth on one surface, on the other, or with no selectivity. It was right for 22 of 50 published cases (44%), where always saying “no selectivity” is right for 25. Of the 25 selective cases it got 6 and had 3 backwards, and it called 9 of the other 25 selective. Where all the functionals agreed it was right for 19 of 38. On 24 further cases it got 11, as does that same guess. This tests the slabs, the energies and that rule together, and says nothing of any one energy's accuracy. The simpler comparisons of rates that are given here weren't tested themselves, and neither they nor the methods' agreement should be read as a forecast of whether or where a film grows. Each surface is one small, ideal patch, which is taken to stay as it is. A rate is that of the most reactive site that was found, however scarce, so a face with few such sites can seem as reactive as one with many. Steps, grain boundaries, dirt, later reactions, the precursor's decomposition in the gas and the growth of nuclei are left out, so a ratio of first steps' rates isn't a film's selectivity. This method's transition states missed our check against measurements: r²SCAN+rVV10 put 18 of 19, mostly of small molecules on silicon and metals, lower against the gas than experiments do, and was off by 0.38 eV on average (76% of their mean size, or 3.7 decades in a rate at 250 °C), and rev-vdW-DF2 by 0.30 eV (59%). A second check judged r²SCAN+rVV10's mean errors by pass marks that we fixed beforehand. Its measurements are mostly of small molecules, and its desorptions mostly of weakly bound ones, near 200 K. The 55 free-energy barriers to desorption from metals were 22% off, mostly too high, which passes, but is no better than guessing one value for all (rev-vdW-DF2 was 30% off, mostly too low, and misses). Without Au and Ag r²SCAN+rVV10's error is 32%, which would miss. The 31 on bare oxides and graphite were 18% off, which passes (rev-vdW-DF2 was 29% off, and misses). The 20 prefactors of desorption were 1.5 decades off, mostly too high, which only just passes, but is no better than guessing one value for all. The 16 free-energy barriers to a first reaction on metals were 26% off, mostly too low, which misses (rev-vdW-DF2 was 26% off, mostly too low, and misses). The 14 free-energy barriers to a layer's decomposition on metals were 51% off, mostly too high, which misses, and is no better than guessing one value for all (rev-vdW-DF2 was 50% off, and misses). The worst was four times too high, in a perfect layer that left its fragments no free site, and 3 more layers gave no value. The 10 chances that a precursor reacts at a collision were 4.2 decades off, too high in 8, which misses, and is no better than guessing one value for all (rev-vdW-DF2 was 4.0 decades off, too high in 8, and misses). About half of those references are our estimates from the dose that saturates a face, whereas the calculation is for its best site. The 12 chances that H₂ or CH₄ reacts at a collision with a metal were 1.6 decades off, too high in 12, which passes (rev-vdW-DF2 was 1.0 decades off, too high in 10, and passes). The 43 full layers' densities were 27% off, which misses. On metals the outcome was right for 42 of 43 molecules that react on heating, and 18 of 27 that leave whole, which misses. Another 5 of its slowest cases hadn't ended. No rate was checked for a precursor of Mo, Ru or Hf, on a native oxide, or for any precursor on a layer.", "definitions": "Energies are electronic ones, in eV, with no zero-point term. A binding energy, a top and a reaction energy count from the surface and the molecule apart, and are negative where they lie lower. A reaction's top is its highest saddle, or what stands in for one, and its products may lie higher still. Its barrier is that top above the whole molecule's bound state, as it's given. No barrier was searched between that state and the gas or a path's start, so the desorption barrier is taken as the binding's size. A reaction's values are those of the site where its path was followed, and its product may lie lower at another. A table of the fastest reaction's rates takes each method's own fastest at each temperature. But on a layer each reaction's way in from the gas was followed too, and gives the top where it's the harder step. A layer's loss counts from the intact layer, with any co-reactant apart. It's that of one of the better-held molecules, so a weaker one may go sooner, and the last ones later. A method that has no value for it is given r²SCAN+rVV10's in the fates. Those and the uptakes are a freshly dosed layer's, before any co-reactant. A star marks what is bound to the surface, and ·H a molecule or ligand that has taken up a hydrogen.", "rates": {"about": "Rates are by transition-state theory, from each named method's energies on r²SCAN+rVV10's structures, with a value for each temperature. The spread is the range of the methods' logarithms. rev-vdW-DF2 and optB88-vdW are close kin, so their agreement shows little. Gases are ideal, with their translation, rigid rotation, symmetry number and spin. Calculated vibrations are r²SCAN+rVV10's harmonic ones, of the whole molecule and of the surface's light atoms that it engages. A small imaginary one counts as real, and any under 50 cm⁻¹ is raised to that. Estimated vibrations come from a rule of ours, which turns a gas's rigid motions into soft vibrations and is fitted to calculated ones, so their prefactors are only typical ones. On 919 calculated states, most of them outside that fit, it misses the free energy's thermal part by 12% on average (about 13-fold in a rate at 280 °C), and by far more with bulky ligands, so it's shifted to match a like calculated state where there is one. For a bulky precursor that is bonded or reacting on an insulator's layer, that shift instead comes from fits of ours to how tightly its structure is held, made on about 4,000 calculated states. With each face left out in turn, they miss those states' thermal part by 5% on average (about threefold in a rate at 250 °C). They're less sure in the most crowded states, and at a top that is no saddle. On a conductor's layer the same fits are used, and are less sure, since they were made on insulators. They're corrected there by half of their mean miss on the clean face, for that precursor or else for others. Every site is taken to cover 0.2 nm², to match the calculated one, to ignore its neighbours and to trap each molecule that strikes it while it's empty. Desorption follows from that by detailed balance. “At once” marks a constant over kT/h, about 10¹³ s⁻¹, where this theory fails and no spread is given. A reaction's rate is how fast an unreacted site is converted for good, if that were its only reaction. A product can fall back until its by-product leaves, or until a further step uses it up, which is assumed to take a second. Only the time that a site spends unreacted is counted, so a rate can exceed that step's. A reaction with no barrier, whose product lies below the bound molecule, is taken straight from the gas, with no wait as that molecule, so its rate is an upper limit. A layer's group that leaves as a molecule counts as lost only once it's in the gas. An H atom that splits off an arriving molecule on a metal is assumed not to return. The rate includes the wait for a molecule, so it can't exceed the collisions, and methods that all reach that limit may still differ on the barrier. Tunnelling, other conformers and a weakly bound molecule's free gliding are left out, so the spread isn't the whole error. These are single steps on an ideal face, and not rates of growth.", "celsius": [150, 250, 350], "pressures_Pa": {"precursor": 10, "inhibitor": 100, "co-reactant": 100}}, "surfaces": {"Ru(0001)": {"is": "bare Ru(0001)", "work_function_eV": {"r²SCAN+rVV10": 5.15}}, "TiO₂": {"is": "amorphous TiO₂ with 4.1 OH per nm²", "note": "This is one patch of 1.5 nm² of one glass, whose sites differ from each other and from other patches'. It has a hollow about 5 Å deep. In r²SCAN+rVV10 its three water molecules gain 1.35, 1.05 and 0.44 eV in turn, so the last is too weakly bound to stay even in moist air, and the second would probably desorb in a hot, dry reactor.", "slab's_band_edges_from_the_vacuum_eV": {"r²SCAN+rVV10": {"highest_filled": -7.81, "lowest_empty": -4.6}, "HSE06-D3(BJ)": {"highest_filled": -8.55, "lowest_empty": -4.15}}}}, "precursor_on_the_clean_surfaces": {"Ru(0001)": {"cell": "1.01 nm², 64 atoms before the gas, 3×3 k-points and 510 eV", "doubts": ["Some of these results are doubtful; see the notes after them."], "whole_molecule": {"held_by": "3 bonds between its Ti and the face's Ru and 3 bonds between its N and the face's Ru", "shortest_distances_Å": {"its Ti to the face's Ru": 2.76, "its N to the face's Ru": 2.16}, "its_most_stretched_bond": "Ti–N, by 8%", "bader_charge_of_the_bound_molecule_e": -0.11, "binding_energy_eV": {"r²SCAN+rVV10": -3.74, "rev-vdW-DF2": -3.02, "optB88-vdW": -2.98, "spread": "0.76 eV (20%)"}, "vibrations": "calculated", "desorption": {"log10_prefactor_per_second_at_250_C": 23.8, "log10_rate_constant_per_second": {"r²SCAN+rVV10": [-20.6, -12.1, -6.3], "rev-vdW-DF2": [-12.0, -5.1, -0.5], "optB88-vdW": [-11.5, -4.8, -0.2], "spread": [9.1, 7.3, 6.1]}}}, "fastest_reaction_by_r²SCAN+rVV10_at_250_C": {"equation": "Ti(NMe₂)₄ → C₈H₂₃N₄Ti* + H*, by C–H scission", "doubts": ["Some of these results are doubtful; see the notes after them."], "sort": "scission of one of its C–H bonds", "lengths_at_its_top_Å": {"C–H, parting": 1.52}, "bader_charge_of_the_gas's_atoms_at_its_end_e": -0.6, "barrier_eV": {"r²SCAN+rVV10": 0.39, "rev-vdW-DF2": 0.37, "optB88-vdW": 0.45, "spread": "0.08 eV (21%)"}, "top_eV": {"r²SCAN+rVV10": -3.35, "rev-vdW-DF2": -2.65, "optB88-vdW": -2.53, "spread": "0.82 eV (24%)"}, "reaction_energy_eV": {"r²SCAN+rVV10": -4.35, "rev-vdW-DF2": -3.58, "optB88-vdW": -3.42, "spread": "0.93 eV (21%)"}, "vibrations": "calculated", "log10_prefactor_per_second_at_250_C": 13.1, "notes_on_the_results": {"doubts": ["On its path the molecule comes near its periodic image, so the values include that contact."]}}, "log10_rate_of_the_fastest_reaction_per_site_per_second": {"r²SCAN+rVV10": [4.2, 4.2, 4.1], "rev-vdW-DF2": [4.2, 4.2, 4.1], "optB88-vdW": [4.2, 4.2, 4.1], "spread": [0.0, 0.0, 0.0]}, "other_reactions": [{"equation": "Ti(NMe₂)₄ → Ti(NMe₂)₃* + NMe₂*", "no_result": "DFT followed it, but its top, its product or its rate was unsound, so its values are left out. As calculated it wasn't clearly faster than those that are given, though it might be."}], "notes_on_the_results": {"doubts": ["The bound molecule comes within 3.0 Å of its periodic image, so its energy includes that contact."]}}, "TiO₂": {"cell": "1.46 nm², 117 atoms before the gas, 1×1 k-points and 540 eV", "whole_molecule": {"held_by": "2 bonds between its N and the face's Ti and 1 bond between its Ti and the face's O", "shortest_distances_Å": {"its N to the face's Ti": 2.21, "its Ti to the face's O": 2.16}, "its_most_stretched_bond": "Ti–N, by 10%", "bader_charge_of_the_bound_molecule_e": 0.29, "binding_energy_eV": {"r²SCAN+rVV10": -1.97, "rev-vdW-DF2": -1.49, "optB88-vdW": -1.86, "HSE06-D3(BJ)": -1.93, "ωB97M-V": -1.97, "spread": "0.48 eV (24%)"}, "vibrations": "calculated", "desorption": {"log10_prefactor_per_second_at_250_C": 24.3, "log10_rate_constant_per_second": {"r²SCAN+rVV10": [3.2, 7.3, 10.0], "rev-vdW-DF2": [8.9, 11.9, "at once"], "optB88-vdW": [4.6, 8.4, 10.9], "HSE06-D3(BJ)": [3.7, 7.7, 10.3], "ωB97M-V": [3.3, 7.3, 10.0], "spread": [5.7, 4.6, null]}}}, "fastest_reaction_by_r²SCAN+rVV10_at_250_C": {"equation": "O–H* + Ti(NMe₂)₄ → O–Ti(NMe₂)₃* + HNMe₂", "doubts": ["Some of these results are doubtful; see the notes after them."], "sort": "exchange of its NMe₂ with the face's O–H", "reaction_energy_with_the_by_product_in_the_gas_eV": {"r²SCAN+rVV10": -1.88, "rev-vdW-DF2": -1.64, "optB88-vdW": -1.9, "HSE06-D3(BJ)": -2.02, "ωB97M-V": -1.91, "spread": "0.38 eV (20%)"}, "desorption_barrier_of_the_by_product_eV": {"r²SCAN+rVV10": 0.67, "rev-vdW-DF2": 0.52, "optB88-vdW": 0.64, "HSE06-D3(BJ)": 0.58, "ωB97M-V": 0.69, "spread": "0.17 eV (25%)"}, "vibrations": "calculated", "notes_on_the_results": {"doubts": ["No barrier was found on the path to its product, so its rate is an upper limit."]}}, "log10_rate_of_the_fastest_reaction_per_site_per_second": {"r²SCAN+rVV10": [4.2, 4.2, 4.1], "rev-vdW-DF2": [4.2, 4.2, 4.1], "optB88-vdW": [4.2, 4.2, 4.1], "HSE06-D3(BJ)": [4.2, 4.2, 4.1], "ωB97M-V": [4.2, 4.2, 4.1], "spread": [0.0, 0.0, 0.0]}, "other_reactions": [{"equation": "Ti(NMe₂)₄ → Ti(NMe₂)₃* + NMe₂*", "doubts": ["Some of these results are doubtful; see the notes after them."], "r²SCAN+rVV10": {"reaction_energy_eV": -1.9}, "notes_on_the_results": {"doubts": ["At 250 °C its product mostly falls back.", "One of its bonds parts where no saddle was located, so its saddle is that of another stage.", "Its reaction energy is that of a lower form of the product, to which no way was calculated."]}}]}}, "inhibitor_on_the_clean_surfaces": {"Ru(0001)": {"cell": "1.01 nm², 64 atoms before the gas, 3×3 k-points and 510 eV", "whole_molecule": {"held_by": "2 bonds between its N and the face's Ru", "shortest_distances_Å": {"its N to the face's Ru": 2.3}, "its_most_stretched_bond": "Si–N, by 4%", "bader_charge_of_the_bound_molecule_e": 0.05, "binding_energy_eV": {"r²SCAN+rVV10": -2.08, "rev-vdW-DF2": -1.63, "optB88-vdW": -1.66, "spread": "0.45 eV (22%)"}, "vibrations": "calculated", "desorption": {"log10_prefactor_per_second_at_250_C": 20.5, "log10_rate_constant_per_second": {"r²SCAN+rVV10": [-3.6, 1.0, 4.1], "rev-vdW-DF2": [1.7, 5.3, 7.8], "optB88-vdW": [1.4, 5.0, 7.5], "spread": [5.3, 4.3, 3.7]}}}, "fastest_reaction_by_r²SCAN+rVV10_at_250_C": {"equation": "SiMe₂(NMe₂)₂ → C₆H₁₇N₂Si* + H*, by C–H scission", "doubts": ["Some of these results are doubtful; see the notes after them."], "sort": "scission of one of its C–H bonds", "bader_charge_of_the_gas's_atoms_at_its_end_e": -0.55, "barrier_eV": {"r²SCAN+rVV10": 0.23, "rev-vdW-DF2": 0.26, "optB88-vdW": 0.39, "spread": "0.16 eV (70%)"}, "reaction_energy_eV": {"r²SCAN+rVV10": -2.75, "rev-vdW-DF2": -2.23, "optB88-vdW": -2.15, "spread": "0.60 eV (22%)"}, "vibrations": "calculated", "log10_prefactor_per_second_at_250_C": 12.3, "notes_on_the_results": {"doubts": ["Its reaction energy is that of a lower form of the product, to which no way was calculated."]}}, "log10_rate_of_the_fastest_reaction_per_site_per_second": {"r²SCAN+rVV10": [5.3, 5.3, 5.2], "rev-vdW-DF2": [5.3, 5.3, 5.2], "optB88-vdW": [5.3, 5.3, 5.2], "spread": [0.0, 0.0, 0.0]}, "other_reactions": [{"equation": "SiMe₂(NMe₂)₂ → SiMe₂(NMe₂)* + NMe₂*", "r²SCAN+rVV10": {"reaction_energy_eV": -2.41}, "notes_on_the_results": {"doubts": ["At 250 °C its product mostly falls back."]}}]}, "TiO₂": {"cell": "1.46 nm², 117 atoms before the gas, 1×1 k-points and 540 eV", "whole_molecule": {"held_by": "2 bonds between its N and the face's Ti", "shortest_distances_Å": {"its N to the face's Ti": 2.36}, "its_most_stretched_bond": "Si–N, by 4%", "bader_charge_of_the_bound_molecule_e": 0.26, "binding_energy_eV": {"r²SCAN+rVV10": -1.38, "rev-vdW-DF2": -1.15, "optB88-vdW": -1.41, "HSE06-D3(BJ)": -1.32, "ωB97M-V": -1.38, "spread": "0.26 eV (19%)"}, "vibrations": "calculated", "desorption": {"log10_prefactor_per_second_at_250_C": 20.7, "log10_rate_constant_per_second": {"r²SCAN+rVV10": [6.1, 8.9, 10.8], "rev-vdW-DF2": [8.9, 11.1, 12.7], "optB88-vdW": [5.7, 8.6, 10.5], "HSE06-D3(BJ)": [6.9, 9.5, 11.3], "ωB97M-V": [6.2, 9.0, 10.8], "spread": [3.2, 2.5, 2.2]}}}, "fastest_reaction_by_r²SCAN+rVV10_at_250_C": {"equation": "O–H* + SiMe₂(NMe₂)₂ → O–SiMe₂(NMe₂)* + HNMe₂", "doubts": ["Some of these results are doubtful; see the notes after them."], "sort": "exchange of its NMe₂ with the face's O–H", "lengths_at_its_top_Å": {"O–H, parting": 2.19, "H–N, forming": 1.02, "Si–O, forming": 3.04}, "barrier_eV": {"r²SCAN+rVV10": 0.35, "rev-vdW-DF2": 0.34, "optB88-vdW": 0.3, "HSE06-D3(BJ)": 0.22, "spread": "0.13 eV (37%)"}, "reaction_energy_with_the_by_product_in_the_gas_eV": {"r²SCAN+rVV10": -1.45, "rev-vdW-DF2": -1.26, "optB88-vdW": -1.45, "HSE06-D3(BJ)": -1.53, "spread": "0.27 eV (19%)"}, "desorption_barrier_of_the_by_product_eV": {"r²SCAN+rVV10": 0.62, "rev-vdW-DF2": 0.56, "optB88-vdW": 0.76, "HSE06-D3(BJ)": 0.72, "spread": "0.20 eV (32%)"}, "vibrations": "calculated", "log10_prefactor_per_second_at_250_C": 11.4, "notes_on_the_results": {"doubts": ["Its saddle is very loose, or another motion's."]}}, "log10_rate_of_the_fastest_reaction_per_site_per_second": {"r²SCAN+rVV10": [5.1, 3.8, 2.5], "rev-vdW-DF2": [3.1, 1.7, 0.8], "optB88-vdW": [5.3, 4.5, 3.2], "HSE06-D3(BJ)": [5.3, 4.4, 3.0], "spread": [2.2, 2.8, 2.4]}, "other_reactions": [{"equation": "SiMe₂(NMe₂)₂ → SiMe₂(NMe₂)* + NMe₂*", "doubts": ["Some of these results are doubtful; see the notes after them."], "r²SCAN+rVV10": {"reaction_energy_eV": -1.43}, "notes_on_the_results": {"doubts": ["At 250 °C its product mostly falls back.", "A path with a saddle 0.16 eV lower was passed over, for its poorer product or its other stages.", "Its reaction energy is that of a lower form of the product, to which no way was calculated."]}}]}}, "inhibitor_layers": {"Ru(0001)": {"form": "a layer of SiC₆H₁₇N₂ from SiMe₂(NMe₂)₂, held by C–Ru and N–Ru bonds (SiMe₂(NMe₂)₂ → SiC₆H₁₇N₂* + ½ H₂)", "molecules_in_the_cell": 3, "molecules_per_nm2": 1.9, "height_Å": 5.5, "bonds_to_the_face": {"C–Ru": {"for_each_molecule": 1.7, "mean_Å": 2.22}, "N–Ru": {"for_each_molecule": 1.3, "mean_Å": 2.29}}, "share_of_the_face_hidden_from_above": 0.93, "widest_opening_from_above_Å": 1.3, "widest_opening_with_one_missing_Å": 5.4, "energy_of_adding_the_first_eV": {"r²SCAN+rVV10": -2.2, "rev-vdW-DF2": -1.79, "optB88-vdW": -1.77, "spread": "0.43 eV (20%)"}, "loss_by_heat": {"equation": "C₆H₁₇N₂Si* → CH₂* + C₅H₁₅N₂Si*", "doubts": ["Only the scission of one of each molecule's Si–C bonds was searched. Its other bonds may part far sooner.", "Some of these results are doubtful; see the notes after them."], "top_eV": {"r²SCAN+rVV10": 0.22, "rev-vdW-DF2": 0.22, "optB88-vdW": 0.38, "spread": "0.16 eV (73%)"}, "reaction_energy_eV": {"r²SCAN+rVV10": -0.59, "rev-vdW-DF2": -0.53, "optB88-vdW": -0.32, "spread": "0.27 eV (46%)"}, "vibrations": "calculated and estimated", "log10_rate_of_crossing_its_top_per_molecule_per_second": {"r²SCAN+rVV10": [10.8, 11.1, 11.4], "rev-vdW-DF2": [10.8, 11.2, 11.4], "optB88-vdW": [8.9, 9.6, 10.1], "spread": [1.9, 1.6, 1.3]}, "notes_on_the_results": {"doubts": ["By r²SCAN+rVV10 at 250 °C its product mostly falls back, so its rate of crossing is an upper limit on its decomposing by this path.", "In C₆H₁₇N₂Si* → CH₂* + C₅H₁₅N₂Si* nothing was followed to the gas. Its products were reached by no joined path, and may still lie far above their lowest places. So the molecule may decompose nearly as fast as it crosses that top.", "Its reaction energy is that of a lower form of the product, to which no way was calculated."]}}, "loss_by_H₂O": {"equation": "C₆H₁₇N₂Si* + H₂O → SiMe₂(NMe₂)₂ + OH*", "doubts": ["Some of these results are doubtful; see the notes after them."], "top_eV": {"r²SCAN+rVV10": 0.38, "rev-vdW-DF2": 0.51, "optB88-vdW": 0.49, "spread": "0.13 eV (34%)"}, "reaction_energy_with_the_by_product_in_the_gas_eV": {"r²SCAN+rVV10": 0.78, "rev-vdW-DF2": 0.56, "optB88-vdW": 0.63, "spread": "0.22 eV (28%)"}, "vibrations": "calculated", "log10_rate_per_molecule_per_second": {"r²SCAN+rVV10": [-1.4, -0.7, -0.3], "rev-vdW-DF2": [-3.0, -2.0, -1.3], "optB88-vdW": [-2.7, -1.8, -1.1], "spread": [1.6, 1.3, 1.0]}, "notes_on_the_results": {"doubts": ["The layer is crowded, in that its weakest molecule gains 1.4 eV less than a lone one in r²SCAN+rVV10. Any one molecule's loss can relieve that, so a fast loss may only thin the layer."]}}}, "TiO₂": {"form": "a layer of SiC₄H₁₂N from SiMe₂(NMe₂)₂, held by Si–O and N–Ti bonds, in place of some of the face's H (SiMe₂(NMe₂)₂ + H* → SiC₄H₁₂N* + C₂H₇N)", "molecules_in_the_cell": 3, "molecules_per_nm2": 2.0, "height_Å": 3.3, "bonds_to_the_face": {"Si–O": {"for_each_molecule": 1.0, "mean_Å": 1.66}, "N–Ti": {"for_each_molecule": 0.3, "mean_Å": 2.46}}, "share_of_the_face_hidden_from_above": 0.75, "widest_opening_from_above_Å": 4.2, "widest_opening_with_one_missing_Å": 7.4, "face's_protons_left_in_the_cell": {"O–H": 3}, "energy_of_adding_the_first_eV": {"r²SCAN+rVV10": -1.43, "rev-vdW-DF2": -1.34, "optB88-vdW": -1.54, "HSE06-D3(BJ)": -1.59, "ωB97M-V": -1.41, "spread": "0.25 eV (17%)"}, "loss_by_heat": {"equation": "C₄H₁₂NOSi* + H* → C₄H₁₃NOSi", "doubts": ["Some of these results are doubtful; see the notes after them."], "top_eV": {"r²SCAN+rVV10": 0.88, "rev-vdW-DF2": 0.84, "optB88-vdW": 0.87, "HSE06-D3(BJ)": 0.87, "spread": "0.04 eV (5%)"}, "reaction_energy_with_the_by_product_in_the_gas_eV": {"r²SCAN+rVV10": 1.57, "rev-vdW-DF2": 1.26, "optB88-vdW": 1.6, "HSE06-D3(BJ)": 1.62, "spread": "0.36 eV (23%)"}, "vibrations": "calculated", "log10_rate_per_molecule_per_second": {"r²SCAN+rVV10": [2.2, 4.5, 5.7], "rev-vdW-DF2": [3.2, 4.9, 6.0], "optB88-vdW": [1.8, 4.5, 5.7], "HSE06-D3(BJ)": [1.6, 4.5, 5.8], "spread": [1.6, 0.4, 0.3]}, "notes_on_the_results": {"doubts": ["A stretch of its way has no located saddle, and a higher one may lie there.", "The layer is crowded, in that its weakest molecule gains 0.3 eV less than a lone one in r²SCAN+rVV10. Any one molecule's loss can relieve that, so a fast loss may only thin the layer."]}}, "loss_by_H₂O": {"equation": "C₄H₁₂NOSi* + H₂O → C₄H₁₃NOSi + OH*", "doubts": ["Some of these results are doubtful; see the notes after them."], "top_eV": {"r²SCAN+rVV10": 0.35, "rev-vdW-DF2": 0.47, "optB88-vdW": 0.47, "HSE06-D3(BJ)": 0.61, "spread": "0.26 eV (74%)"}, "reaction_energy_with_the_by_product_in_the_gas_eV": {"r²SCAN+rVV10": 1.06, "rev-vdW-DF2": 0.96, "optB88-vdW": 1.24, "HSE06-D3(BJ)": 1.24, "spread": "0.28 eV (26%)"}, "vibrations": "calculated", "log10_rate_per_molecule_per_second": {"r²SCAN+rVV10": [-3.1, -2.0, -1.5], "rev-vdW-DF2": [-4.2, -3.2, -2.5], "optB88-vdW": [-5.1, -3.2, -2.5], "HSE06-D3(BJ)": [-5.8, -4.5, -3.6], "spread": [2.7, 2.5, 2.1]}, "notes_on_the_results": {"doubts": ["A stretch of its way has no located saddle, and a higher one may lie there.", "The layer is crowded, in that its weakest molecule gains 0.3 eV less than a lone one in r²SCAN+rVV10. Any one molecule's loss can relieve that, so a fast loss may only thin the layer."]}}}}, "precursor_on_a_full_layer": {"Ru(0001)": {"note": "These take the layer as given, though r²SCAN+rVV10 doesn't show it to stay at 150 or 250 or 350 °C.", "cell": "1.57 nm², with 178 atoms in the slab and its layer, 2×2 k-points and a cutoff of 510 eV", "whole_molecule": {"held_by": "no bond or hydrogen bond, going by distances", "shortest_distances_Å": {"its Ti to an inhibitor's H": 3.12}, "height_of_its_Ti_above_the_undisturbed_layer's_highest_heavy_atom_Å": 2.1, "bader_charge_of_the_bound_molecule_e": 0.0, "binding_energy_eV": {"r²SCAN+rVV10": -0.69, "rev-vdW-DF2": -0.54, "optB88-vdW": -0.84, "spread": "0.30 eV (43%)"}, "vibrations": "estimated", "desorption": {"log10_rate_constant_per_second": {"r²SCAN+rVV10": [11.9, "at once", "at once"], "rev-vdW-DF2": ["at once", "at once", "at once"], "optB88-vdW": [10.2, 11.8, 13.0]}}}, "fastest_reaction_by_r²SCAN+rVV10_at_250_C": {"equation": "Ti(NMe₂)₄ → C₈H₂₃N₄Ti* + H*, by C–H scission", "doubts": ["Some of these results are doubtful; see the notes after them."], "sort": "scission of one of its C–H bonds", "lengths_at_its_top_Å": {"C–H, parting": 1.74}, "barrier_eV": {"r²SCAN+rVV10": 1.22, "rev-vdW-DF2": 1.39, "optB88-vdW": 1.36, "spread": "0.17 eV (14%)"}, "reaction_energy_eV": {"r²SCAN+rVV10": 0.04, "rev-vdW-DF2": 0.45, "optB88-vdW": 0.12, "spread": "0.41 eV"}, "vibrations": "estimated", "log10_prefactor_per_second_at_250_C": 10.5, "notes_on_the_results": {"doubts": ["By r²SCAN+rVV10 at 250 °C its H could return within a second, so its rate holds only if that H is carried off.", "The search moved inhibitors by up to 2.4 Å across the face, and the energies include that. No barrier to those moves was calculated, so the layer may block more than this shows."]}}, "log10_rate_of_the_fastest_reaction_per_site_per_second": {"r²SCAN+rVV10": [-9.3, -8.4, -7.7], "rev-vdW-DF2": [-13.2, -11.5, -10.3], "optB88-vdW": [-9.2, -8.3, -7.7], "spread": [4.0, 3.2, 2.6]}}, "TiO₂": {"note": "These take the layer as given, though r²SCAN+rVV10 doesn't show it to stay at 150 or 250 or 350 °C.", "cell": "1.46 nm², with 168 atoms in the slab and its layer, 1×1 k-points and a cutoff of 540 eV", "not_searched": ["The clean face's reaction Ti(NMe₂)₄ → Ti(NMe₂)₃* + NMe₂* wasn't searched here."], "whole_molecule": {"held_by": "no bond or hydrogen bond, going by distances", "shortest_distances_Å": {"its H to the face's O": 2.34}, "height_of_its_Ti_above_the_undisturbed_layer's_highest_heavy_atom_Å": 0.9, "bader_charge_of_the_bound_molecule_e": 0.02, "binding_energy_eV": {"r²SCAN+rVV10": -0.87, "rev-vdW-DF2": -0.77, "optB88-vdW": -1.16, "HSE06-D3(BJ)": -0.99, "spread": "0.39 eV (45%)"}, "vibrations": "estimated", "desorption": {"log10_prefactor_per_second_at_250_C": 18.8, "log10_rate_constant_per_second": {"r²SCAN+rVV10": [9.8, 11.5, 12.7], "rev-vdW-DF2": [11.0, 12.5, "at once"], "optB88-vdW": [6.4, 8.8, 10.4], "HSE06-D3(BJ)": [8.4, 10.4, 11.7], "spread": [4.6, 3.7, null]}}}, "fastest_reaction_by_r²SCAN+rVV10_at_250_C": {"equation": "O–H* + Ti(NMe₂)₄ → O–Ti(NMe₂)₃* + HNMe₂", "sort": "exchange of its NMe₂ with the face's O–H", "lengths_at_its_top_Å": {"O–H, parting": 2.06, "H–N, forming": 1.03, "Ti–O, forming": 2.74}, "barrier_eV": {"r²SCAN+rVV10": 0.36, "rev-vdW-DF2": 0.5, "optB88-vdW": 0.37, "HSE06-D3(BJ)": 0.52, "spread": "0.16 eV (44%)"}, "reaction_energy_with_the_by_product_in_the_gas_eV": {"r²SCAN+rVV10": -0.89, "rev-vdW-DF2": -0.74, "optB88-vdW": -1.13, "HSE06-D3(BJ)": -1.01, "spread": "0.39 eV (44%)"}, "desorption_barrier_of_the_by_product_eV": "The products lie under 0.1 eV higher apart than where the path ended, which may be a strained state.", "vibrations": "calculated and estimated", "log10_prefactor_per_second_at_250_C": 8.9}, "log10_rate_of_the_fastest_reaction_per_site_per_second": {"r²SCAN+rVV10": [-2.3, -3.0, -3.5], "rev-vdW-DF2": [-5.1, -5.3, -5.4], "optB88-vdW": [1.0, -0.4, -1.3], "HSE06-D3(BJ)": [-2.8, -3.4, -3.8], "spread": [6.1, 4.9, 4.1]}}}, "precursor_on_a_layer_with_one_molecule_missing": {"Ru(0001)": {"note": "These take the layer as given, though r²SCAN+rVV10 doesn't show it to stay at 150 or 250 or 350 °C.", "cell": "1.57 nm², with 152 atoms in the slab and its layer, 2×2 k-points and a cutoff of 510 eV", "doubts": ["Some of these results are doubtful; see the notes after them."], "whole_molecule": {"held_by": "no bond or hydrogen bond, going by distances", "shortest_distances_Å": {"its H to the face's Ru": 2.28}, "height_of_its_Ti_above_the_undisturbed_layer's_highest_heavy_atom_Å": 0.6, "bader_charge_of_the_bound_molecule_e": -0.05, "binding_energy_eV": {"r²SCAN+rVV10": -1.19, "rev-vdW-DF2": -1.0, "optB88-vdW": -1.33, "spread": "0.33 eV (28%)"}, "vibrations": "estimated", "desorption": {"log10_prefactor_per_second_at_250_C": 18.8, "log10_rate_constant_per_second": {"r²SCAN+rVV10": [5.9, 8.4, 10.1], "rev-vdW-DF2": [8.3, 10.3, 11.7], "optB88-vdW": [4.4, 7.2, 9.0], "spread": [3.9, 3.1, 2.7]}}}, "fastest_reaction_by_r²SCAN+rVV10_at_250_C": {"equation": "Ti(NMe₂)₄ → C₈H₂₃N₄Ti* + H*, by C–H scission", "doubts": ["Some of these results are doubtful; see the notes after them."], "sort": "scission of one of its C–H bonds", "lengths_at_its_top_Å": {"C–H, parting": 1.57}, "barrier_eV": {"r²SCAN+rVV10": 0.56, "rev-vdW-DF2": 0.61, "optB88-vdW": 0.7, "spread": "0.14 eV (25%)"}, "reaction_energy_eV": {"r²SCAN+rVV10": -1.56, "rev-vdW-DF2": -1.24, "optB88-vdW": -1.41, "spread": "0.32 eV (21%)"}, "vibrations": "estimated", "log10_prefactor_per_second_at_250_C": 12.5, "notes_on_the_results": {"doubts": ["By r²SCAN+rVV10 at 250 °C its H could return within a second, so its rate holds only if that H is carried off."]}}, "log10_rate_of_the_fastest_reaction_per_site_per_second": {"r²SCAN+rVV10": [4.2, 4.1, 3.4], "rev-vdW-DF2": [3.4, 2.3, 1.6], "optB88-vdW": [4.2, 4.1, 3.4], "spread": [0.8, 1.8, 1.8]}, "notes_on_the_results": {"doubts": ["The whole precursor also has a lower state between the inhibitors. The rates don't wait in it, and so may be too high where it's cool."]}}, "TiO₂": {"note": "These take the layer as given, though r²SCAN+rVV10 doesn't show it to stay at 150 or 250 or 350 °C.", "cell": "1.46 nm², with 151 atoms in the slab and its layer, 1×1 k-points and a cutoff of 540 eV", "not_searched": ["The clean face's reaction Ti(NMe₂)₄ → Ti(NMe₂)₃* + NMe₂* wasn't searched here."], "whole_molecule": {"held_by": "bonding of its N to the face's Ti, bonding of its Ti to the face's O and hydrogen bonding of its N to the face's H", "shortest_distances_Å": {"its N to the face's H": 2.23, "its Ti to the face's O": 2.14, "its N to the face's Ti": 2.17}, "height_of_its_Ti_above_the_undisturbed_layer's_highest_heavy_atom_Å": -0.7, "bader_charge_of_the_bound_molecule_e": 0.21, "binding_energy_eV": {"r²SCAN+rVV10": -1.61, "rev-vdW-DF2": -1.23, "optB88-vdW": -1.72, "HSE06-D3(BJ)": -1.63, "spread": "0.49 eV (30%)"}, "vibrations": "estimated", "desorption": {"log10_prefactor_per_second_at_250_C": 22.9, "log10_rate_constant_per_second": {"r²SCAN+rVV10": [5.0, 8.4, 10.7], "rev-vdW-DF2": [9.5, 12.1, "at once"], "optB88-vdW": [3.6, 7.3, 9.8], "HSE06-D3(BJ)": [4.8, 8.3, 10.6], "spread": [5.9, 4.8, null]}}}, "fastest_reaction_by_r²SCAN+rVV10_at_250_C": {"equation": "O–H* + Ti(NMe₂)₄ → O–Ti(NMe₂)₃* + HNMe₂", "doubts": ["Some of these results are doubtful; see the notes after them."], "sort": "exchange of its NMe₂ with the face's O–H", "lengths_at_its_top_Å": {"O–H, parting": 0.99, "H–N, forming": 1.88, "Ti–O, forming": 2.37}, "barrier_eV": {"r²SCAN+rVV10": 0.78, "rev-vdW-DF2": 0.64, "optB88-vdW": 0.65, "HSE06-D3(BJ)": 0.76, "spread": "0.14 eV (18%)"}, "reaction_energy_with_the_by_product_in_the_gas_eV": {"r²SCAN+rVV10": -1.04, "rev-vdW-DF2": -0.91, "optB88-vdW": -1.28, "HSE06-D3(BJ)": -1.24, "spread": "0.37 eV (36%)"}, "desorption_barrier_of_the_by_product_eV": {"r²SCAN+rVV10": 0.62, "rev-vdW-DF2": 0.53, "optB88-vdW": 0.65, "HSE06-D3(BJ)": 0.45, "spread": "0.20 eV (32%)"}, "vibrations": "estimated", "log10_prefactor_per_second_at_250_C": 13.9, "notes_on_the_results": {"doubts": ["Its saddle is so flat that the precursor's and the reacting atoms' vibrations show no unstable mode, so it may be only a shoulder."]}}, "log10_rate_of_the_fastest_reaction_per_site_per_second": {"r²SCAN+rVV10": [3.4, 1.8, 0.7], "rev-vdW-DF2": [0.7, -0.4, -1.2], "optB88-vdW": [4.2, 3.9, 2.7], "HSE06-D3(BJ)": [3.7, 2.2, 1.0], "spread": [3.5, 4.3, 3.9]}}}, "comparison": {"about": "These are calculated steps on ideal slabs, and no forecast of whether or where a film grows, even where the methods agree. A rule that we built on such steps called 22 of 50 published cases of selective deposition rightly (44%), where always saying “no selectivity” gets 25. What follows comes from the same states as the rates above. The precursor's uptake is how often an empty site gains it for at least a second. Where the bound molecule stays that long, every collision is assumed to count, less any that a calculated saddle before that state turns back. Otherwise it's the collisions times the chance of its likeliest reaction that leaves its central atom there. It has a range where a product can fall back or carry that atom off, or where the whole molecule, if it ignored its neighbours, would fill most sites but leaves within a second, as the further step that uses that state up takes a second or no time. Where r²SCAN+rVV10 has a by-product leave within that second, its calculated exit is the further step, and gives no range. By our own criterion the inhibitor stays where a lone molecule takes the layer's form within 100 s at 100 Pa, and then can't return to the gas within a second. A form that loses an H to a metal, or an acidic one to a bare metallic nitride's N or a metal's adsorbed O (whose hop to the metal is assumed), stays instead unless it's over 0.2 eV uphill in free energy, with that H adsorbed or gone as H₂ at 0.1 Pa, and always where we lack the H's energy. The layer is then taken to be complete, unless heat removes one of its molecules, or takes one over the top of a scission on a metal (other than a β hydrogen's), within a second, which may only thin it, and the precursor then has no rate. Nor has it where a form that wouldn't last crosses such a top, or loses one of two fragments other than H, sooner than it returns to the gas. Otherwise, where no form stays the surface is taken to be clean, though a few molecules may still break there, and where only another form does, whose layer wasn't calculated, the precursor has no rate. A layer is full by our own cut-off on what a further molecule gains, and a missing molecule's site is as it was before the inhibitor came. Further bonds, cross-links and reactions of a molecule's leftover ligands are left out, and only a few sorts of loss were searched. A form that has given off a by-product is assumed not to return, though on a hydroxylated oxide it might, by taking a neighbouring OH's proton.", "the_inhibitor's_fate": {"Ru(0001)": {"note": "These leave out a possible way of decomposing, which wasn't searched.", "r²SCAN+rVV10": ["thins or decomposes", "thins or decomposes", "thins or decomposes"], "rev-vdW-DF2": ["thins or decomposes", "thins or decomposes", "thins or decomposes"], "optB88-vdW": ["thins or decomposes", "thins or decomposes", "thins or decomposes"]}, "TiO₂": {"r²SCAN+rVV10": ["thins or decomposes", "thins or decomposes", "thins or decomposes"], "rev-vdW-DF2": ["thins or decomposes", "thins or decomposes", "thins or decomposes"], "optB88-vdW": ["thins or decomposes", "thins or decomposes", "thins or decomposes"], "HSE06-D3(BJ)": ["thins or decomposes", "thins or decomposes", "thins or decomposes"]}}, "log10_of_the_precursor's_uptake_on_Ru(0001)_over_that_on_TiO₂": {"without the inhibitor": {"r²SCAN+rVV10": [0.0, 0.0, 0.0], "rev-vdW-DF2": [0.0, 0.0, 0.0], "optB88-vdW": [0.0, 0.0, 0.0], "spread": [0.0, 0.0, 0.0]}}, "at_250_C": {"the inhibitor": "By r²SCAN+rVV10, on Ru(0001) the inhibitor thins or decomposes, and on TiO₂ it thins or decomposes. On Ru(0001) heat breaks up a better-held molecule of the layer in very roughly 10^-11 s (C₆H₁₇N₂Si* → CH₂* + C₅H₁₅N₂Si*, -0.6 eV), though its fragments may rejoin. What that leaves can differ from the calculated gap. On Ru(0001) H₂O removes a better-held molecule of the layer in about 10^1 s (C₆H₁₇N₂Si* + H₂O → SiMe₂(NMe₂)₂ + OH*, +0.8 eV), which may only thin it, as it's crowded. What that leaves can differ from the calculated gap. On TiO₂ heat removes a better-held molecule of the layer in very roughly 10^-4 s (C₄H₁₂NOSi* + H* → C₄H₁₃NOSi, +1.6 eV). What that leaves can differ from the calculated gap. On TiO₂ H₂O removes a better-held molecule of the layer in very roughly 10^2 s (C₄H₁₂NOSi* + H₂O → C₄H₁₃NOSi + OH*, +1.1 eV), which may only thin it, as it's crowded. What that leaves can differ from the calculated gap.", "without the inhibitor": "By r²SCAN+rVV10, on Ru(0001) the precursor binds by 3.7 eV and stays, and is assumed to be taken up at every collision, which is an upper limit, as any barrier on its way in is left out. On TiO₂ the precursor is taken up by reacting (O–H* + Ti(NMe₂)₄ → O–Ti(NMe₂)₃* + HNMe₂), at about 10^4 s⁻¹. On TiO₂ DFT didn't search for a barrier on the way to that path's start, so the rate may be too high. Its calculated uptake is within tenfold on the two by all 3 methods. It's over 1 s⁻¹ on both by all 3 methods."}}}